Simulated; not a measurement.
{"formula": "MgAl10O16", "space_group": "R3m", "property": "spontaneous polarisation and its reversal", "method": {"name": "r²SCAN, by the Berry phase along a path from a relaxed non-polar structure, at 0 K", "program": "The DFT code, with our own scripts for that structure, the path, the branch and the barrier", "known_error": "In our tests on 22 ferroelectric phases, the polarisation at 0 K was typically 28% from the one measured at finite temperature and usually too high, by half or more in all five with barriers under 5 meV per atom. At worst it was 6.6 times the measured one in SrBi₂Ta₂O₉ and 3.5 times in Sn₂P₂S₆, or 1.9 and 2.3 times other published values, which we took up only after seeing those misses. No measurement tests the barrier or the field."}, "notes": ["The polarisation by this route is the change from the reference, a non-polar structure halfway to the reversed crystal, on the one branch that the Berry phase follows over 7 points of a path from there to the crystal, which are interpolated and not relaxed. It is the charge that this route carries, and one that moves other atoms, or turns whole molecules, can give another size or the opposite sign.", "The reference was relaxed with its symmetry held, and is given with its own axes, origin and order of sites.", "The shifts of the crystal's sites run from the reference to the crystal, and are measured from the mean of the O atoms.", "The ideal field comes from the path's steepest slope of the energy against the polarisation, with the whole crystal turning over at once. Real crystals switch at far lower fields, by moving the walls between domains, if they don't break down first.", "Of two possible references that were found, DFT was given only the one that a learned potential, PET-OMat, chose after relaxing each itself. No value here is the potential's.", "The remaining notes are on the crystal's structure and ground state.", "The gap in r²SCAN is typically 20 to 30% too narrow, by our tests."], "caution": "Some of these results are doubtful; see the notes after them.", "structure": {"cell": {"a": 5.659, "c": 27.114}, "sites": [["Mg", "3a", 0, 0, 0.0002], ["Al", "3a", 0, 0, 0.1186], ["Al", "3a", 0, 0, 0.3121], ["Al", "3a", 0, 0, 0.5], ["Al", "3a", 0, 0, 0.6207], ["Al", "9b", 0.1613, 0.8387, 0.8894], ["Al", "9b", 0.168, 0.832, 0.3964], ["O", "3a", 0, 0, 0.1873], ["O", "3a", 0, 0, 0.4344], ["O", "3a", 0, 0, 0.6873], ["O", "3a", 0, 0, 0.9275], ["O", "9b", 0.1542, 0.8458, 0.2675], ["O", "9b", 0.1654, 0.8346, 0.7625], ["O", "9b", 0.1659, 0.8341, 0.5237], ["O", "9b", 0.1871, 0.8129, 0.0214]], "relaxed_in": "r²SCAN", "starting_structure": "a calculated one from the Materials Project"}, "values": {"spontaneous_polarisation_μC_per_cm2": null, "switching_barrier_upper_bound_meV_per_atom": 256, "polar_well_depth_upper_bound_meV_per_atom": 161, "ideal_switching_field_upper_bound_MV_per_cm": 2547, "polarisation_by_this_route_μC_per_cm2": 5.0, "its_components_along_the_axes_μC_per_cm2": {"c": -5.0}, "quanta_between_branches_μC_per_cm2": {"c": 173}, "shifts_along_the_polarisation_Å": {"Mg": -0.64, "Al1": -0.15, "Al2": 0.29, "Al3": 0.27, "Al4": 0.27, "Al5": -0.35, "Al6": 0.36, "O1": -0.15, "O2": 0.15, "O3": 0.21, "O4": 0.04, "O5": -0.07, "O6": 0.16, "O7": -0.15, "O8": -0.02}, "reference_band_gap_eV": 4.47, "reference_energy_above_the_crystal_meV_per_atom": 161, "reference_structure": {"space_group": "C2/m", "cell": {"a": 9.934, "b": 5.953, "c": 9.146, "beta": 101.41}, "sites": [["Mg", "2a", 0, 0, 0], ["Al", "4i", 0.0869, 0, 0.4087], ["Al", "4i", 0.3505, 0, 0.0379], ["Al", "4i", 0.4179, 0, 0.5989], ["Al", "8j", 0.2067, 0.2443, 0.7531], ["O", "4i", 0.0978, 0, 0.6145], ["O", "4i", 0.2116, 0, 0.1435], ["O", "4i", 0.299, 0, 0.8454], ["O", "4i", 0.4004, 0, 0.3892], ["O", "8j", 0.0799, 0.253, 0.8747], ["O", "8j", 0.1607, 0.2489, 0.3694]]}}, "ground_state": {"method": "r²SCAN", "program": "dft", "energy_above_hull_meV_per_atom": 29, "magnetic_order": "none"}, "notes_on_the_results": {"notes": ["The polarisation is given as this route's and not as the crystal's, since the route carries so little charge for its barrier that a field is unlikely to drive it.", "The path has a hump, 52% of the way from the crystal to the reference. It may be far smaller or absent on a better path, and another route could be easier. Without the hump, the barrier would be the reference's own height.", "The path has a gap at every point that was calculated."]}, "run_times": {"this_property": ["The learned potential PET-OMat, screening of polarisation-switching paths (27 atoms, 2 paths): 21 s on 4 vCPUs (Intel Xeon).", "r²SCAN relaxation, 2 runs (27 atoms): 10 s (42 k-points, 2 steps) and 82 s (32 k-points, 16 steps) on 16 vCPUs.", "r²SCAN single point (27 atoms, 144 k-points): 10 s on 16 vCPUs (AMD EPYC).", "r²SCAN single point with band energies (27 atoms, 42 k-points, bands at 87 k-points): 11 s on 16 vCPUs (AMD EPYC).", "r²SCAN single point with band energies (27 atoms, 42 k-points, bands at 13 k-points): 19 s on 4 vCPUs (Intel Xeon).", "r²SCAN single point with Berry-phase polarisation, 6 runs (27 atoms, 5×5×5 k-mesh): 35 to 62 s each on 16 vCPUs, summing to 4.4 min.", "r²SCAN single point with Berry-phase polarisation (27 atoms, 5×5×5 k-mesh): 25 s on 4 vCPUs (AMD EPYC).", "Together these used 1.7 vCPU-hours."]}}